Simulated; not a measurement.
{"formula": "MgMn6GaGe5", "space_group": "Cm", "property": "magnetic moments under pressure", "method": {"name": "r²SCAN, from cells of slightly less and more volume with the shape and atoms relaxed, at 0 K", "program": "dft", "known_error": "In our tests of r²SCAN on three strongly magnetic metals, the net moment's fall with pressure was within 12% of the measured one in two of them, but three times too small in YFe₂, and in 29 crystals whose d ln m/d ln V was 1 or more, another meta-GGA found no magnetic order in half, and typically differed by a factor of two in the rest."}, "notes": ["r²SCAN can give V, Cr or Mn moments that are too large, or that the real metal lacks, and may then make it far too soft. In one test, on ten metals in which a third or more of the atoms were of those elements and had at least 1 μB, three bulk moduli were 24 to 43% below the measured ones, and the rest within 18%.", "The remaining notes are on the crystal's structure and ground state.", "r²SCAN can give a metal moments that are too large, or that the real one lacks, and can choose the wrong order.", "r²SCAN's large moments on Mn made several metals' volumes over 5% too large in our tests."], "values": {"log_moment_slope_with_log_volume": 1.36, "hydrostatic_bulk_modulus_GPa": 73.7}, "structure": {"cell": {"a": 9.148, "b": 5.299, "c": 8.093, "beta": 90}, "sites": [["Mg", "2a", 0, 0, 0], ["Mn", "2a", 0.4988, 0, 0.2406], ["Mn", "2a", 0.4991, 0, 0.7278], ["Mn", "4b", 0.2504, 0.2485, 0.231], ["Mn", "4b", 0.2509, 0.2488, 0.7394], ["Ga", "2a", 0.0043, 0, 0.3365], ["Ge", "2a", 0.0054, 0, 0.6564], ["Ge", "2a", 0.3199, 0, 0.4824], ["Ge", "2a", 0.3359, 0, 0.987], ["Ge", "2a", 0.6609, 0, 0.9877], ["Ge", "2a", 0.6736, 0, 0.4809]], "relaxed_in": "r²SCAN", "starting_structure": "a calculated one, made by putting other elements into a structure from the Materials Project or the Crystallography Open Database and relaxing it with the learned potential PET-OMat"}, "ground_state": {"method": "r²SCAN", "program": "dft", "energy_above_hull_meV_per_atom": 64, "magnetic_order": "antiferromagnetic"}, "notes_on_the_results": {"notes": ["With 2% less and more volume (steps of 0.02 in ln V), and the shape and atoms relaxed, in the same magnetic order, the pressure changes by +1.67 and −1.28 GPa, which is a bulk modulus of 73.7 GPa. Each 1% of volume changes a by 0.39%, b by 0.46% and c by 0.15%, and the angles too.", "The integral of the spin density's size, which is 1.60 μB per atom, changes by −2.57% when squeezed and by +2.88% when stretched, so d ln m/d ln V is 1.36.", "The remaining notes are on the crystal's structure and ground state.", "The crystal's structure is within 0.1 Å of space group Cmm2.", "The crystal's relaxation began in space group P6mm with 13 atoms in the primitive cell, and didn't keep that symmetry."]}, "run_times": {"this_property": ["r²SCAN relaxation in a fixed cell, 9 runs (26 atoms, 216 k-points, spin-polarised): from 68 s (1 step) to 3.2 min (5 steps) on 16 vCPUs (AMD EPYC), summing to 19 min."]}}